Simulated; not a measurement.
{"formula": "Y11Au4Al9", "space_group": "Cmmm", "property": "Mössbauer parameters", "of": {"nucleus": "197Au"}, "method": {"name": "r²SCAN", "program": "dft", "known_error": "Those of linear gold(I) were 11 to 38% too small, and those of square-planar gold(III) up to 1.9 mm/s off, most of all where the measured one is near zero."}, "notes": ["Spin–orbit coupling is left out, which can move the gradients at and beside Au. In our tests it moved some heavy elements' by next to nothing, and Bi's in Bi₂Se₃ by over half.", "The line was fitted to shifts from −1.47 to +2.45 mm/s, so one outside that range may be further off."], "values": {"sites": {"Au": {"isomer_shift_mm_per_s": null, "quadrupole_splitting_mm_per_s": 2.55, "Vzz_1e21_V_per_m2": 23.4, "asymmetry": 0.4, "Vzz_axis": "along c"}}}, "structure": {"cell": {"a": 14.206, "b": 21.439, "c": 3.645}, "sites": [["Y", "2a", 0, 0, 0], ["Y", "4g", 0.2992, 0, 0], ["Y", "4i", 0, 0.1627, 0], ["Y", "4i", 0, 0.3672, 0], ["Y", "8p", 0.2344, 0.1753, 0], ["Au", "8q", 0.1542, 0.3987, 0.5], ["Al", "2c", 0.5, 0, 0.5], ["Al", "8q", 0.1021, 0.2643, 0.5], ["Al", "8q", 0.143, 0.0706, 0.5]], "relaxed_in": "r²SCAN", "starting_structure": "a guess, made by putting other elements into a known structure and scaling its cell"}, "ground_state": {"method": "r²SCAN", "program": "dft", "energy_above_hull_meV_per_atom": 54, "magnetic_order": "none"}, "notes_on_the_results": {"notes": ["The parameters are for atoms at rest. Velocities are for the γ ray of 77.3 keV. The splitting has the sign of eQVzz, for the ground level's tabulated quadrupole moment Q of +547 mb (Stone, IAEA, INDC(NDS)-0833, 2021).", "At Au the isomer shift comes out as +6.76 mm/s.", "By Löwdin's projections in the DFT code, Au's d orbitals hold 9.51 electrons, and dxy + dx²−y² − (dxz + dyz)/2 − dz² is −0.01, with z along the axis of Vzz. These counts move charge from anions to cations, so they compare only between sites with like neighbours, and to about 0.03 electron. A positive imbalance makes Vzz more positive, but uneven p orbitals, which aren't counted, often outweigh it.", "The isomer shift is against a source in Pt, from the density at the nucleus by a straight line that is fitted to the measured shifts of 12 sites. It misses those by nearly a fifth of their range, so the shift isn't given as a value."]}, "run_times": {"this_property": ["r²SCAN single point with electric field gradients (24 atoms, 330 k-points): 2.4 min on 4 vCPUs (Intel Xeon).", "r²SCAN single point with electric field gradients on a coarser k-mesh as a check (24 atoms, 168 k-points): 1.8 min on 4 vCPUs (Intel Xeon).", "r²SCAN single point (24 atoms, 168 k-points): 31 s on 16 vCPUs (Intel Xeon).", "Together these used 25 vCPU-minutes."]}}